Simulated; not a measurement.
{"formula": "Sc4Rh2Ga", "space_group": "R-3m", "property": "Bader charges", "method": {"name": "r²SCAN, with Bader's analysis of the density", "program": "our DFT code", "known_error": "In our tests on over 100 crystals, our DFT code's and VASP's mean charges of an element differed by 0.01 e in the median, and by about 0.3 e at most, in perchlorates, where our DFT code's match a calculation with all the electrons."}, "notes": ["A Bader charge is not an oxidation state: in a salt it's usually smaller, and in an alloy it also counts how the atoms share the space.", "Our own script averages the atoms' charges, and gives any maximum of the density on a bond between two like atoms of a non-metal or metalloid to those atoms.", "Electrons between the atoms, as in an electride, count as an atom's unless the density has a maximum there."], "structure": {"cell": {"a": 4.587, "c": 22.036}, "sites": [["Sc", "6c", 0, 0, 0.1299], ["Sc", "6c", 0, 0, 0.3825], ["Rh", "6c", 0, 0, 0.2538], ["Ga", "3a", 0, 0, 0]], "relaxed_in": "r²SCAN", "starting_structure": "a calculated one from the Alexandria database"}, "values": {"mean_charges_e": {"Sc": 1.48, "Rh": -2.39, "Ga": -1.14}, "mean_basin_volumes_Å3": {"Sc": 12.0, "Rh": 31.9, "Ga": 21.8}}, "ground_state": {"method": "r²SCAN", "program": "our DFT code", "energy_above_hull_meV_per_atom": 96, "magnetic_order": "none"}, "run_times": {"this_property": ["Our DFT code, r²SCAN single point with Bader charges (7 atoms, 864 k-points): 26 s on 4 vCPUs (Intel Xeon)."]}}